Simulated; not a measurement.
{"formula": "Sc3TiC2S2", "space_group": "P3m1", "property": "Bader charges", "method": {"name": "r²SCAN, with Bader's analysis of the density", "program": "our DFT code", "known_error": "In our tests on over 100 crystals, our DFT code's and VASP's mean charges of an element differed by 0.01 e in the median, and by about 0.3 e at most, in perchlorates, where our DFT code's match a calculation with all the electrons."}, "notes": ["Sites are numbered by element in the order of the structure's list, and are given only where an element's atoms differ by 0.05 e or more.", "A Bader charge is not an oxidation state: in a salt it's usually smaller, and in an alloy it also counts how the atoms share the space.", "Our own script averages the atoms' charges, and gives any maximum of the density on a bond between two like atoms of a non-metal or metalloid to those atoms.", "Electrons between the atoms, as in an electride, count as an atom's unless the density has a maximum there."], "values": {"mean_charges_e": {"Sc": 1.74, "Ti": 1.73, "C": -2.11, "S": -1.36}, "charges_of_unlike_sites_e": {"C1": -2.17, "C2": -2.06, "S1": -1.33, "S2": -1.39}, "mean_basin_volumes_Å3": {"Sc": 9.7, "Ti": 9.1, "C": 16.8, "S": 22.2}}, "structure": {"cell": {"a": 3.377, "c": 11.766}, "sites": [["Sc", "1a", 0, 0, 0], ["Sc", "1a", 0, 0, 0.2994], ["Sc", "1b", "1/3", "2/3", 0.5076], ["Ti", "1b", "1/3", "2/3", 0.8006], ["C", "1c", "2/3", "1/3", 0.4051], ["C", "1c", "2/3", "1/3", 0.8908], ["S", "1a", 0, 0, 0.6624], ["S", "1b", "1/3", "2/3", 0.1485]], "relaxed_in": "r²SCAN", "starting_structure": "a calculated one from the Open Quantum Materials Database"}, "ground_state": {"method": "r²SCAN", "program": "our DFT code", "energy_above_hull_meV_per_atom": 98, "magnetic_order": "none"}, "run_times": {"this_property": ["Our DFT code, r²SCAN single point with Bader charges (8 atoms, 972 k-points): 21 s on 4 vCPUs (AMD EPYC)."]}}